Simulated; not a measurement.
{"material": "amorphous BaTiO₃ on 4H-SiC", "family": "amorphous insulators on GaN and silicon carbide", "design": {"channel": "4H-SiC", "host": "Ba", "guest": "Ti", "share": 0.5, "nitrogen": 0}, "what": "one cell of amorphous BaTiO₃", "formula": "Ba20Ti20O60", "method": "Quenched from the melt with the learned potential PET-MAD, which also gave the vibrations, and relaxed with its cell in r²SCAN (our DFT code). The gap with vibrations is from one snapshot, so its difference from the gap at rest is noisy. A gap is at Γ. It passes over one filled level for every 20 anions, and up to as many empty ones that are spread over fewer than ten atoms. The optical permittivity is from r²SCAN in VASP.", "check_against_measurements": {"summary": "Barriers for holes were compared with 18 photoemission values from three groups, mostly of simple oxides on GaN. A change of insulator within one group's values was 0.63 eV off, against 1.03 eV for predicting no change, but among the metal oxides alone it was hardly better than predicting no change. Barriers for electrons failed the same check (1.6 eV off, no better than no change), and oxynitrides, the interface's own dipole and the other properties are unchecked.", "properties": {"barrier for holes": {"bar": "missed, with an error in a change of 0.63 eV, where 0.5 was allowed and predicting no change gives 1.03", "least_change_taken_as_resolved": "0.65 eV"}}, "failed": {"barrier for electrons": "an error in a change of 1.63 eV, against a bar of 0.50 and 1.60 for predicting no change"}}, "known_limit": "Against 12 measured cases on GaN and SiC, ten of this method's conduction edges were within about 0.8 eV, as often high as low. MgO's was about 3 eV too low, and that of an oxide of Al and Ti 1.5 eV too high. So a change in the barrier for electrons between insulators was no better than predicting none.", "caveats": ["By our own rule, a cell is partly crystallised if its cations' strongest Bragg peak is over half a perfect crystal's. Glassy ones have 0.15 to 0.4 of it, and some lie between.", "The hybrid's gaps of these glasses can miss those of real films by about 2 eV either way. Silica's is 9.9 eV against a measured 8.9 (Afanas'ev and Stesmans, 2000), and MgO's barriers on GaN are 2.3 eV for holes and 0.1 for electrons, against a measured 1.2 and 2.8 (Supardan and colleagues, 2019)."], "quench_ps": 13.8, "partly_crystallised": false, "density_g_cm3": 4.19, "optical_permittivity_zz": 3.356, "gap_ev": {"r2scan": 3.756, "hse06": 4.95, "dielectric_dependent_pbe0": 6.133, "dielectric_dependent_pbe0_with_vibrations": 5.89}, "cations": {"Ba": {"anions_around": 6.35, "median_bond_angstrom": 2.743}, "Ti": {"anions_around": 4.55, "median_bond_angstrom": 1.862}}, "largest_force_left_ev_angstrom": 0.043, "structure_from_learned_potential": {"lattice_angstrom": [[12.28, 0.0, 0.0], [0.0, 12.28, 0.0], [0.0, 0.0, 12.28]], "sites_fractional": [["O", 0.7903, 0.9189, 0.9584], ["Ba", 0.6647, 0.2877, 0.5088], ["Ba", 0.1589, 0.7572, 0.812], ["Ba", 0.0037, 0.6837, 0.2116], ["O", 0.4688, 0.319, 0.4383], ["O", 0.031, 0.9664, 0.0004], ["O", 0.8336, 0.8151, 0.1873], ["Ba", 0.6741, 0.1174, 0.0092], ["Ba", 0.8762, 0.8401, 0.5626], ["Ti", 0.3181, 0.3894, 0.7936], ["O", 0.4288, 0.3358, 0.8823], ["O", 0.8949, 0.5085, 0.1212], ["Ba", 0.5937, 0.5513, 0.6224], ["Ti", 0.1258, 0.9008, 0.1065], ["O", 0.9662, 0.9351, 0.7728], ["O", 0.4044, 0.5203, 0.7488], ["O", 0.4245, 0.5432, 0.0118], ["O", 0.6188, 0.3388, 0.7097], ["Ba", 0.8815, 0.0191, 0.2298], ["O", 0.9967, 0.6021, 0.4913], ["Ti", 0.5982, 0.8918, 0.6007], ["Ba", 0.6472, 0.7686, 0.2924], ["O", 0.6624, 0.7428, 0.0522], ["O", 0.3986, 0.1028, 0.2843], ["O", 0.4493, 0.857, 0.2502], ["Ti", 0.679, 0.0126, 0.4235], ["O", 0.6577, 0.3071, 0.9383], ["Ti", 0.9075, 0.1456, 0.4954], ["O", 0.8784, 0.1223, 0.9085], ["Ba", 0.5054, 0.8686, 0.8896], ["O", 0.5476, 0.5986, 0.2364], ["O", 0.1813, 0.9268, 0.6622], ["Ti", 0.0922, 0.46, 0.8384], ["O", 0.9846, 0.3929, 0.9269], ["O", 0.4769, 0.9097, 0.6816], ["O", 0.8076, 0.5429, 0.6465], ["O", 0.9682, 0.6891, 0.7037], ["Ba", 0.6438, 0.518, 0.0487], ["O", 0.2711, 0.2758, 0.4061], ["O", 0.2552, 0.9707, 0.1369], ["O", 0.677, 0.7723, 0.6352], ["Ti", 0.1268, 0.5699, 0.4163], ["Ti", 0.302, 0.5555, 0.6228], ["O", 0.2797, 0.1803, 0.0565], ["Ti", 0.5432, 0.4703, 0.3068], ["O", 0.1929, 0.6842, 0.3576], ["Ba", 0.1703, 0.1264, 0.2841], ["O", 0.3571, 0.7281, 0.8874], ["O", 0.2031, 0.3671, 0.8926], ["Ba", 0.1218, 0.295, 0.5818], ["O", 0.1153, 0.1364, 0.7353], ["O", 0.0575, 0.913, 0.2324], ["Ti", 0.561, 0.28, 0.8324], ["O", 0.7028, 0.9984, 0.5783], ["O", 0.3129, 0.3012, 0.6837], ["O", 0.6404, 0.4791, 0.4161], ["O", 0.5552, 0.1187, 0.4469], ["O", 0.7828, 0.9112, 0.3936], ["O", 0.0057, 0.4431, 0.7077], ["Ba", 0.0803, 0.2033, 0.974], ["O", 0.9831, 0.026, 0.5559], ["O", 0.8758, 0.2458, 0.5914], ["O", 0.8952, 0.696, 0.9967], ["O", 0.5697, 0.6473, 0.8513], ["O", 0.4113, 0.5169, 0.5257], ["Ba", 0.3485, 0.089, 0.7228], ["Ti", 0.4153, 0.1662, 0.4221], ["Ti", 0.0674, 0.0121, 0.683], ["Ti", 0.336, 0.0484, 0.0384], ["O", 0.4845, 0.0232, 0.0771], ["Ba", 0.8283, 0.3369, 0.7855], ["Ti", 0.7957, 0.7923, 0.0506], ["O", 0.3351, 0.0812, 0.5071], ["Ba", 0.3242, 0.8609, 0.5035], ["O", 0.0801, 0.4932, 0.3045], ["Ba", 0.9344, 0.3507, 0.2591], ["O", 0.633, 0.0044, 0.2597], ["O", 0.2768, 0.6932, 0.6218], ["Ba", 0.776, 0.6954, 0.8066], ["Ti", 0.3457, 0.4042, 0.4282], ["O", 0.3189, 0.9902, 0.9094], ["Ba", 0.3864, 0.3537, 0.0978], ["O", 0.5797, 0.3781, 0.2011], ["O", 0.3764, 0.4658, 0.2983], ["O", 0.2065, 0.5006, 0.7353], ["O", 0.5527, 0.1332, 0.8423], ["O", 0.0085, 0.1896, 0.168], ["O", 0.5624, 0.89, 0.4576], ["Ti", 0.9491, 0.5653, 0.6325], ["O", 0.8034, 0.5164, 0.904], ["O", 0.01, 0.2054, 0.413], ["O", 0.1525, 0.7623, 0.0849], ["Ti", 0.9164, 0.9853, 0.9056], ["Ti", 0.4333, 0.6059, 0.8786], ["Ba", 0.3458, 0.6758, 0.1854], ["O", 0.2138, 0.4791, 0.5074], ["Ti", 0.4887, 0.9933, 0.2282], ["O", 0.0651, 0.5821, 0.9113], ["O", 0.7854, 0.1314, 0.4039], ["Ti", 0.9236, 0.5335, 0.9821]]}, "structure_after_r2scan": {"lattice_angstrom": [[12.468, 0.249, 0.246], [0.249, 12.194, 0.138], [0.246, 0.138, 12.168]], "sites_fractional": [["O", 0.8171, 0.9275, 0.9948], ["Ba", 0.6528, 0.2672, 0.5098], ["Ba", 0.1564, 0.7459, 0.8149], ["Ba", 0.0112, 0.6613, 0.1791], ["O", 0.4615, 0.3099, 0.4489], ["O", 0.0503, 0.9748, 0.9922], ["O", 0.8249, 0.7811, 0.1942], ["Ba", 0.678, 0.1106, 0.024], ["Ba", 0.8815, 0.8413, 0.5777], ["Ti", 0.3135, 0.3872, 0.7811], ["O", 0.4112, 0.2966, 0.8562], ["O", 0.8846, 0.4861, 0.1144], ["Ba", 0.5915, 0.532, 0.628], ["Ti", 0.1373, 0.8919, 0.0944], ["O", 0.9711, 0.9338, 0.7759], ["O", 0.3976, 0.517, 0.7479], ["O", 0.4236, 0.5302, 0.0094], ["O", 0.6265, 0.3344, 0.7162], ["Ba", 0.8879, 0.0013, 0.2145], ["O", 0.0048, 0.6323, 0.4959], ["Ti", 0.6095, 0.9434, 0.6226], ["Ba", 0.6477, 0.7655, 0.3089], ["O", 0.6568, 0.7555, 0.0346], ["O", 0.3788, 0.1221, 0.2771], ["O", 0.4583, 0.8872, 0.2972], ["Ti", 0.6944, 0.0136, 0.4108], ["O", 0.6142, 0.3056, 0.962], ["Ti", 0.9046, 0.1419, 0.4886], ["O", 0.8845, 0.1259, 0.9087], ["Ba", 0.5118, 0.8697, 0.8835], ["O", 0.5498, 0.6039, 0.2367], ["O", 0.1874, 0.9342, 0.6719], ["Ti", 0.086, 0.4572, 0.827], ["O", 0.9809, 0.3799, 0.9134], ["O", 0.473, 0.9488, 0.6807], ["O", 0.8032, 0.5804, 0.6285], ["O", 0.967, 0.6867, 0.7165], ["Ba", 0.6413, 0.5186, 0.0458], ["O", 0.2691, 0.2854, 0.3996], ["O", 0.2581, 0.9558, 0.1452], ["O", 0.6908, 0.8593, 0.7101], ["Ti", 0.1143, 0.566, 0.4069], ["Ti", 0.2975, 0.5614, 0.615], ["O", 0.2742, 0.1797, 0.0745], ["Ti", 0.5471, 0.4731, 0.3099], ["O", 0.1798, 0.654, 0.3109], ["Ba", 0.1642, 0.1272, 0.2783], ["O", 0.3608, 0.7278, 0.8865], ["O", 0.1941, 0.3573, 0.8722], ["Ba", 0.115, 0.2988, 0.5656], ["O", 0.1029, 0.143, 0.7313], ["O", 0.0537, 0.8816, 0.2128], ["Ti", 0.5593, 0.2662, 0.8349], ["O", 0.6925, 0.0559, 0.5642], ["O", 0.3028, 0.3205, 0.6587], ["O", 0.6368, 0.4734, 0.4225], ["O", 0.5359, 0.0949, 0.4022], ["O", 0.802, 0.9146, 0.4003], ["O", 0.0003, 0.4453, 0.6964], ["Ba", 0.0842, 0.201, 0.9774], ["O", 0.9829, 0.0231, 0.5569], ["O", 0.8634, 0.2459, 0.5794], ["O", 0.8812, 0.6806, 0.9907], ["O", 0.5668, 0.6314, 0.8404], ["O", 0.4119, 0.517, 0.5217], ["Ba", 0.3269, 0.1033, 0.7375], ["Ti", 0.3948, 0.1747, 0.4165], ["Ti", 0.0673, 0.0142, 0.6827], ["Ti", 0.3453, 0.0496, 0.0634], ["O", 0.491, 0.0444, 0.1037], ["Ba", 0.8353, 0.315, 0.7819], ["Ti", 0.792, 0.7844, 0.0545], ["O", 0.3252, 0.093, 0.5147], ["Ba", 0.3611, 0.881, 0.5165], ["O", 0.0463, 0.4748, 0.3277], ["Ba", 0.9063, 0.3359, 0.2659], ["O", 0.6561, 0.9969, 0.2555], ["O", 0.285, 0.7016, 0.6128], ["Ba", 0.7664, 0.6909, 0.8107], ["Ti", 0.3462, 0.4088, 0.4292], ["O", 0.3438, 0.0029, 0.928], ["Ba", 0.4166, 0.329, 0.0979], ["O", 0.5934, 0.3776, 0.2093], ["O", 0.3866, 0.4641, 0.2958], ["O", 0.1992, 0.5191, 0.7342], ["O", 0.5842, 0.1215, 0.8421], ["O", 0.9989, 0.1792, 0.169], ["O", 0.6027, 0.8834, 0.4881], ["Ti", 0.9462, 0.577, 0.6292], ["O", 0.7971, 0.498, 0.8965], ["O", 0.0111, 0.2023, 0.4128], ["O", 0.1645, 0.7559, 0.0538], ["Ti", 0.9284, 0.9882, 0.9116], ["Ti", 0.431, 0.6001, 0.875], ["Ba", 0.3474, 0.6711, 0.1744], ["O", 0.2133, 0.4896, 0.5004], ["Ti", 0.5027, 0.0184, 0.2633], ["O", 0.0562, 0.5688, 0.918], ["O", 0.7934, 0.137, 0.3845], ["Ti", 0.9138, 0.5139, 0.9742]]}, "run_times": ["r²SCAN and HSE06 on the channel's crystal in our DFT code (8 atoms): 8 s on 16 vCPUs (Intel Xeon).", "melt, quench and vibrations of the glass with PET-MAD, 6 runs (100 atoms): 1,839 to 3,179 s each on 4 vCPUs (AMD EPYC).", "r²SCAN relaxation of the glass in our DFT code, 6 runs (100 atoms): 161 to 1,033 s each on 16 vCPUs (AMD EPYC, Intel Xeon).", "levels of the glass in our DFT code, once with HSE06 and twice with dielectric-dependent PBE0, 6 runs (100 atoms): 462 to 707 s each on 16 vCPUs (AMD EPYC, Intel Xeon).", "melt and quench of the insulator on the channel with PET-MAD, 10 runs (270 atoms): 607 to 2,764 s each on 16 vCPUs (AMD EPYC, Intel Xeon).", "r²SCAN relaxation of the stack in our DFT code, 10 runs (366 atoms): 213 to 989 s each on 16 vCPUs (AMD EPYC, Intel Xeon)."]}